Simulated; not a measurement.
{"formula": "ZnF2", "space_group": "P4_2/mnm", "property": "the thermal expansion, the Grüneisen parameter, and the volume and bulk modulus when warm", "method": {"name": "quasi-harmonic phonons, starting from the crystal as relaxed in r²SCAN", "program": "The DFT code; the learned potential PET-OMAD; the learned potential PET-MAD; the learned potential PET-OMat", "settings": {"functional": "r2SCAN", "axes": false}, "run_in": "r²SCAN", "by_quantity": ["bulk modulus: r²SCAN, Reuss's bound at 300 K", "Grüneisen parameter: r²SCAN, quasi-harmonic to first order, at 300 K", "heat capacity: r²SCAN, quasi-harmonic to first order, at constant pressure, with the electrons' part, if any, at 300 K", "linear thermal expansion: r²SCAN, quasi-harmonic to first order, at 300 K; a mean over directions", "mean linear thermal expansion: r²SCAN, quasi-harmonic to first order; a mean over directions"], "in_general": "Phonons at a few wavevectors are calculated with the crystal pulled and pushed, after relaxing it in the chosen functional. Grüneisen's relation gives the expansion, at the volume of 0 K. Further anharmonicity and magnetic disorder are left out. For 50 simple crystals at 300 K, PBEsol and r²SCAN were typically 5–10% off measurement, and one time in ten a quarter off (Adachi, 2009; Corruccini and Gniewek, 1961; others). The DFT code gives the forces and stresses. Our own scripts take the compliance and the phonons by finite differences, and sum over the modes. Learned potentials, on structures that they relaxed, usually guide the choice of wavevectors and swelling.", "caveats": ["Learned potentials only chose its wavevectors and screened its stability.", "This first-order formula was chosen here over the full quasi-harmonic one because it matched measured expansions better, and this crystal may have been among those compared."]}, "caution": "Some of these results are doubtful; see the notes after them.", "values": {"mean_linear_thermal_expansion_at_300_K_by_r²SCAN_in_10⁻⁶/K": 7.5, "mean_linear_thermal_expansion_from_300_to_1000_K_by_r²SCAN_in_10⁻⁶/K": 9.0, "mean_Grüneisen_parameter_at_300_K_by_r²SCAN": 0.81, "thermal_pressure_coefficient_at_300_K_by_r²SCAN_in_MPa/K": 2.52, "Reuss_bulk_modulus_at_300_K_by_r²SCAN_in_GPa": "110.1 (and 115.8 at 0 K without vibrations)", "heat_capacity_at_constant_pressure_at_300_K_by_r²SCAN_in_J/(K·mol_of_atoms)": 21.8, "volume_at_300_K_with_vibrations_by_r²SCAN_in_Å³_per_atom": "11.66 (and 11.53 without them)", "mean_linear_thermal_expansion_at_300_K_in_the_full_quasi-harmonic_approximation_by_r²SCAN_in_10⁻⁶/K": 7.9, "share_of_the_positive_part_of_the_expansion_at_300_K_that_modes_with_a_negative_Grüneisen_parameter_cancel_by_r²SCAN_in_%": 25}, "structure": {"cell": {"a": 4.704, "c": 3.126}, "sites": [["Zn", "2a", 0, 0, 0], ["F", "4f", 0.3032, 0.3032, 0]], "relaxed_in": "r²SCAN", "starting_structure": "a measured one from the Crystallography Open Database"}, "notes_on_the_results": {"notes": ["Thermal expansion, quasi-harmonic to first order, in the DFT code with r²SCAN. The phonons are frozen waves at 3 special wavevectors, in supercells of up to 24 atoms, with the crystal pulled and pushed by up to 0.8%. As a check, a set that samples the zone more coarsely (one special wavevector, in a supercell of 24 atoms) gives a mean coefficient of 7.7 × 10⁻⁶/K and a mean Grüneisen parameter of 0.84. Both sets were chosen by the learned potentials PET-OMAD and PET-MAD, which give 9.7 and 8.2 × 10⁻⁶/K for the mean coefficient, on structures that the potentials relaxed and DFT didn't.", "At 300 K the mean linear coefficient is 7.5 × 10⁻⁶/K. The mean coefficient is 1.3 at 100 K, 5.6 at 200 K, 8.4 at 400 K, 8.8 at 500 K, 9.2 at 700 K, 9.5 at 1000 K and 9.6 at 1300 K, and averages 9.0 from 300 to 1000 K. The modes and the stiffness are kept as at 0 K, so a real crystal's coefficient usually rises further when hot.", "At 300 K the coefficient is the mean Grüneisen parameter, 0.81, times the heat capacity, 3.10 J/(K cm³), over three times the bulk modulus, 111.7 GPa by Reuss's bound, all at the volume that zero-point motion gives at 0 K. The first two multiply to the thermal pressure coefficient, by which the pressure rises at fixed volume: 2.52 MPa/K. The full quasi-harmonic approximation, which lets the crystal soften as it swells and here, as a simplification, takes each frequency as a straight line in the strain, gives 7.9 × 10⁻⁶/K, and in insulators tends to overshoot.", "The lowest third of the modes, at 125 cm⁻¹ on average and with 50% of their kinetic energy on Zn, have a Grüneisen parameter of −0.40, and add −1.4 × 10⁻⁶/K to the mean coefficient. For the middle third (238 cm⁻¹, 60% on F) those are 1.21 and 3.8, and for the highest (398 cm⁻¹, 90% on F) 1.91 and 5.0. In the coarser set of wavevectors the parameters differ from these by up to 0.08, and the frequencies by up to 4%.", "Modes with a negative Grüneisen parameter, which stiffen as the crystal swells, take 2.4 × 10⁻⁶/K from the mean coefficient, which is 25% of what the rest adds. In the coarser set that share is 21%. They lie at 113 cm⁻¹ on average, with 69% of their kinetic energy on F.", "Zero-point motion changes the static crystal's volume by +0.78%, and warming to 300 K by a further +0.31%, which makes 11.66 Å³ per atom. That takes the bulk modulus from the static crystal's 115.8 GPa to 110.1. The heat capacity at 300 K is 21.7 J/(K·mol of atoms) at constant volume, and 21.8 at constant pressure.", "The calculated modes' frequencies follow, in cm⁻¹ at the volume of 0 K, with each one's Grüneisen parameter under an even pressure in brackets. At q = (1/4, 1/4, 0), which stands for 25.0% of the zone: 44 (−1.73), 64 (0.35), 106 (−0.03), 110 (−2.88), 140 (1.61), 167 (−0.80), 169 (1.34), 213 (0.76), 240 (2.02), 245 (2.16), 250 (0.83), 275 (1.29), 311 (1.73), 342 (1.77), 354 (2.08), 381 (2.55), 486 (1.63), 511 (1.79). At q = (1/4, 1/4, 1/4), which stands for 50.0% of the zone: 75 (−0.77), 106 (0.49), 118 (−1.90), 136 (0.74), 161 (−0.94), 183 (0.54), 190 (0.34), 195 (0.40), 217 (1.22), 241 (1.32), 273 (2.47), 305 (1.68), 305 (1.40), 348 (1.66), 366 (3.03), 412 (1.79), 459 (1.61), 493 (1.75). At q = (1/4, 1/4, 1/2), which stands for 25.0% of the zone: 94 (−1.97), 104 (−0.69), 135 (1.19), 157 (0.44), 163 (−0.89), 170 (−0.75), 176 (0.18), 183 (−0.07), 250 (2.86), 254 (0.88), 287 (1.39), 319 (1.47), 345 (1.36), 350 (3.58), 359 (1.23), 419 (1.60), 452 (2.12), 467 (1.67). Here q is in the reciprocal axes of the conventional cell.", "In DFT the crystal is stable at the wavevectors that were calculated, near the volume that zero-point motion gives it, and hasn't been tested elsewhere. It is stable throughout the zone in the learned potentials PET-OMAD, PET-MAD and PET-OMat, on structures that the potentials relaxed and DFT didn't. Left out are defects, melting and other changes of phase, and any anharmonicity beyond the modes' shift with strain."]}, "run_times": {"this_calculation": ["The learned potential PET-OMAD, relaxation, and quasi-harmonic phonons in supercells (6-atom unit cell): 46 s on 4 vCPUs (AMD EPYC).", "The learned potential PET-MAD, relaxation, and quasi-harmonic phonons in supercells (6-atom unit cell): 62 s on 4 vCPUs (AMD EPYC).", "The learned potential PET-OMat, relaxation, and quasi-harmonic phonons in supercells (6-atom unit cell): 45 s on 4 vCPUs (AMD EPYC).", "r²SCAN single point, 34 runs: from 3 s (6 atoms, 300 k-points) to 76 s (24 atoms, 32 k-points) on 4 vCPUs (Intel Xeon), summing to 19 min.", "Together these used 87 vCPU-minutes."]}}